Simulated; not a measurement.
{"formula": "ScPuI6", "space_group": "C2/m", "property": "relaxed structure and formation energy", "method": {"name": "r²SCAN+rVV10", "program": "dft", "known_error": "On compounds of Pa to Cm in our tests, with or without rVV10, it missed over 50 measured formation enthalpies by 0.07 to 0.08 eV per atom and 147 volumes by 2.2% on average."}, "notes": ["A learned potential took the relaxation's first steps, and DFT finished it. No distortion of lower symmetry was looked for, except any that an order of spins or orbitals brings, so the crystal may be unstable against one.", "The values with spin–orbit coupling rest on a further run, with no atom moved and the spins started along c. All the others leave it out. With Pa to Cm we haven't tested the coupling's effect on the formation energy against measurement, and it can differ much between functionals and between programs.", "The hull is built from a list of measured and predicted phases of these elements, in the same method. Most of those were relaxed by a learned potential and then loosely by DFT, which in a few left the potential's cell as it was.", "In our tests the cohesive energies of 22 transition metals missed by 0.4 eV per atom on average, and a compound carries its elements' errors in proportion.", "In our tests the cohesive energies of Th to Cm missed by up to 1 eV per atom.", "The density takes Pu's mass number as 244.", "A label such as I1 counts that element's sites, in the structure's order.", "Our list of phases has no other structure of this formula, so none was compared.", "A partly filled 5f shell has several states in r²SCAN, and a calculation can end in one that is up to 0.1 eV per atom above the lowest, with another gap and another ranking of the magnetic orders.", "The moments on plutonium are the spins alone, without the orbital moment, which opposes the spin and is usually as large or larger. The real moments on plutonium, and their order, may be quite different, or they may vanish. With five 5f electrons plutonium's real moment is about 1 μB at most, and with six it is zero, so a larger spin here doesn't mean a larger real moment.", "Plutonium has no stable isotope, so this crystal is radioactive.", "Its gap is called direct or indirect in the zone of the magnetic cell, which is twice as large as the crystal's primitive cell and folds its bands. r²SCAN puts the filled 5f levels of plutonium too high and the empty ones too low, so the real gap may be much wider than r²SCAN's, as it was by 1.5 to 2 eV in our tests of three dioxides.", "With spin–orbit coupling a gap in r²SCAN+rVV10 is usually too narrow, so it needn't be nearer the real one than the gap without.", "r²SCAN+rVV10 can choose the wrong magnetic order, or give one to a crystal that really has none."], "caution": "Some of these results are doubtful; see the notes after them.", "values": {"formation_energy_eV_per_atom": -1.378, "energy_above_hull_meV_per_atom": 48, "cohesive_energy_eV_per_atom": 3.46, "band_gap_eV": 0.98, "gap_is_direct": false, "least_direct_gap_eV": 1.02, "density_g_per_cm3": 5.12, "volume_Å3_per_atom": 42.55, "magnetic_order": "antiferromagnetic", "kind_of_order_is_decided_in_this_method": false, "net_moment_μB_per_formula_unit": 0.0, "formation_energy_with_spin_orbit_eV_per_atom": -1.349, "band_gap_with_spin_orbit_eV": 0.86, "dimensions_of_bonding": 1, "is_polar": false, "nearest_neighbours_Å": {"Sc–I": 2.9, "Pu–I": 3.08}, "neighbours": {"Sc": "6 I at 2.90 Å [ScI₆ octahedron]", "Pu": "6 I (2 at 3.08 and 4 at 3.09 Å) [PuI₆ octahedron, angles 82 to 98°]", "I1": "1 Sc at 2.90 Å and 1 Pu at 3.08 Å", "I2": "1 Sc at 2.90 Å and 1 Pu at 3.09 Å"}, "shortest_distances_of_other_pairs_Å": {"Sc–Pu": 3.72}, "lowest_mixture_of_other_formulas": [{"formula": "PuI3", "space_group": "Cmcm", "share_of_atoms": 0.5, "formation_energy_eV_per_atom": -1.414, "structure_is_from": "the Materials Project"}, {"formula": "ScI3", "space_group": "R-3", "share_of_atoms": 0.5, "formation_energy_eV_per_atom": -1.437, "structure_is_by_analogy": true}], "energy_above_that_mixture_meV_per_atom": 48}, "structure": {"cell": {"a": 7.275, "b": 12.565, "c": 7.448, "beta": 90.39}, "sites": [["Sc", "2a", 0, 0, 0], ["Pu", "2c", 0, 0, 0.5], ["I", "4i", 0.3218, 0, 0.7718], ["I", "8j", 0.1629, 0.161, 0.23]], "relaxed_in": "r²SCAN+rVV10", "before_relaxation": {"source": "a calculated one from the Alexandria database", "space_group": "C2/m", "cell": {"a": 7.904, "b": 13.52, "c": 7.52, "beta": 92.51}, "sites": [["Sc", "2a", 0, 0, 0], ["Pu", "2c", 0, 0, 0.5], ["I", "4i", 0.2965, 0, 0.7834], ["I", "8j", 0.1485, 0.15, 0.2371]]}}, "notes_on_the_results": {"notes": ["The lowest orders that were compared lie within 1 meV per magnetic atom of each other, so in this method the crystal would order only below about 10 K, if at all, unless other pairs of spins couple more strongly.", "The crystal's structure is within 0.1 Å of space group P-31m.", "Through its 6 I, Sc shares faces with 2 Pu. Through its 6 I, Pu shares faces with 2 Sc.", "The strongest bonds, judged by their lengths, form chains, and the shortest contact between those is I–I at 4.26 Å.", "The formation energy is relative to hcp Sc (ferromagnetic in r²SCAN+rVV10, unlike the real metal; the moments lower that metal by about 40 meV per Sc atom), distorted δ-Pu (not its usual form, antiferromagnetic in r²SCAN+rVV10, unlike the real metal) and solid I₂.", "The magnetic order is undecided, since the lowest states are too close to rank with confidence.", "A run with spin–orbit coupling can settle in several states, so it was started both afresh and from the saved density of a run without the coupling. The start from the density gives the values with the coupling, since it ended 590 meV per Pu atom below the fresh start, which had a gap of 0.31 eV. These starts can't rule out a still lower state. Each run that read the density was on the DFT code, and its time includes a repeat of the run that saved it."]}, "run_times": {"relaxation_and_ground_state": ["The learned potential PET-OMat, first guess at the structure, which DFT may not use (8 atoms): 9 s on 4 vCPUs (AMD EPYC).", "r²SCAN+rVV10 single point, 3 runs (8 atoms, spin-polarised): from 2.4 min (4×4×4 k-mesh, light settings) to 2.6 min (3×3×3 k-mesh) on 4 vCPUs (Intel Xeon), summing to 7.5 min.", "r²SCAN+rVV10 single point, 16 runs (spin-polarised): from 26 s (8 atoms, 90 k-points, light settings) to 12 min (32 atoms, 16 k-points, light settings) on 16 vCPUs, summing to 41 min.", "r²SCAN+rVV10 relaxation, 6 runs (spin-polarised): from 1.8 min (8 atoms, 60 k-points, 3 steps) to 12 min (16 atoms, 32 k-points, 7 steps) on 16 vCPUs (Intel Xeon), summing to 39 min.", "r²SCAN+rVV10 relaxation (16 atoms, 32 k-points, spin-polarised, 12 steps): 43 min on 32 vCPUs (Intel Xeon).", "r²SCAN+rVV10 relaxation, with its SCF unconverged (16 atoms, 32 k-points, spin-polarised, 6 steps): 14 min on 16 vCPUs (Intel Xeon).", "r²SCAN+rVV10 single point with band energies, 3 runs (16 atoms, spin-polarised): from 5.1 min (16 k-points, bands at 15 k-points) to 19 min (90 k-points, bands at 134 k-points) on 16 vCPUs (Intel Xeon), summing to 43 min.", "r²SCAN+rVV10+SOC single point with band energies, 4 runs (16 atoms, 16 k-points): from 28 min (bands at 15 k-points) to 2.3 h (with a search for the band edges over many further k-points) on 16 vCPUs (Intel Xeon), summing to 4.7 h.", "Together these used 135 vCPU-hours."]}}